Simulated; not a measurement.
{"formula": "Ni3S2", "space_group": "R32", "property": "relaxed structure and ground state", "method": {"name": "OFR2", "program": "VASP 6.6.1", "in_general": "The crystal is relaxed with density functional theory in VASP, a plane-wave PAW code, using OFR2, a meta-GGA functional that takes the density's Laplacian in place of the orbitals' kinetic energy, with spin. DFT starts from a learned potential's guess (PET-MAD or PET-OMat) where that lies near the starting structure, and from the starting structure too where the guess goes far. A few collinear magnetic orders are tried wherever a moment survives, and the relaxation keeps the starting symmetry unless such an order lowers it. All this is at 0 K, for perfectly ordered crystals, without zero-point energy, spin–orbit coupling, a Hubbard U or long-range dispersion forces. VASP gives the energies, forces and stresses, and our own optimiser moves the atoms and the cell, with the stress corrected for the finite cutoff. In our tests 14 of 17 magnets with up to four atoms gave a result, for 4 to 38 core-hours each, and most larger ones hadn't after three hours on 16 CPUs. Its stress missed its energy's slope by enough to move the volumes of elemental H, Mn and Fe by 4 to 5%, and its forces on Zr were noisy by up to 0.08 eV/Å. Two elements that it doesn't take here converged in it to energies that seem too low by over 0.1 eV per atom, and a compound could do the same.", "caveats": ["In our tests this functional took one or more elements, which it isn't run on, to energies that seem too low by over 0.1 eV per atom. A compound could do the same."]}, "values": {"volume_Å3_per_atom": 13.0, "density_g_per_cm3": 6.14, "formation_energy_eV_per_atom": -0.41, "band_gap_eV": 0.0, "magnetic_order": "none"}, "structure": {"cell": {"a": 5.668, "c": 7.01}, "sites": [["Ni", "9d", 0.7459, 0, 0], ["S", "6c", 0, 0, 0.2485]], "relaxed_in": "OFR2", "starting_structure": "a measured one from the Crystallography Open Database", "before_relaxation": {"space_group": "R32", "cell": {"a": 5.746, "c": 7.135}, "sites": [["Ni", "9d", 0.747, 0, 0], ["S", "6c", 0, 0, 0.245]]}}, "measured": ["Measured at an unlisted temperature: a = 5.746 Å and c = 7.135 Å (Fleet, American Mineralogist 62, 341, 1977; COD 9000564). The relaxed volume is 4.4% smaller. In the measured cell, the relaxed fractional coordinates put every atom within 0.03 Å of its measured place."], "notes_on_the_results": {"notes": ["Relaxed Ni₃S₂: space group R32, 5 atoms in the primitive cell, 13.00 Å³ per atom, 6.14 g/cm³", "Neighbours: Ni has 4 S (2 at 2.23 and 2 at 2.26 Å) and 4 Ni (2 at 2.46 and 2 at 2.49 Å) [NiS₄ tetrahedron, angles 101 to 127°]. S has 6 Ni (3 at 2.23 and 3 at 2.26 Å).", "Formation energy: −0.410 eV per atom, from ferromagnetic fcc Ni (space group Fm-3m) and orthorhombic S₈ (space group Fddd).", "Magnetism: no moments. No lower state came from starting with parallel spins.", "Band gap (OFR2): none, so it is a metal. The density of states at the Fermi level, averaged over about 0.1 eV, is 0.41 per eV per atom."]}, "run_times": {"this_calculation": ["The learned potential PET-OMat, first guess at the structure, which DFT may not use (5 atoms): 16 s on 4 vCPUs (Intel Xeon).", "VASP, OFR2 single point, 5 runs (5 atoms): from 55 s (500 k-points, light settings) to 2.3 min (686 k-points) on 4 vCPUs, summing to 8.0 min.", "The learned potential PET-OMat, finite-difference Hessian to precondition DFT's relaxation (5 atoms): 9 s on 4 vCPUs (Intel Xeon).", "VASP, OFR2 relaxation (5 atoms, 500 k-points, 3 steps): 2.9 min on 16 vCPUs (AMD EPYC).", "VASP, OFR2 single point with band energies (5 atoms, 686 k-points, bands at 213 k-points): 74 s on 16 vCPUs (Intel Xeon).", "Together these used 99 vCPU-minutes."]}}